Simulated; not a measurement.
{"formula": "Fr2MgFe(CN)6", "space_group": "Fm-3m", "property": "spin–orbit splittings at the band edges", "method": {"name": "r²SCAN with spin–orbit coupling", "program": "dft", "known_error": "In our tests on 11 semiconductors with no atom heavier than tellurium, r²SCAN's split-off energies were typically 5% under the measured ones (in Carrier and Wei, arXiv:cond-mat/0403409), while its gaps are usually too narrow, and its spin splittings have had only one test against measurement (Sakano et al., arXiv:1205.3005)."}, "notes": ["The bands, and so the gap, were made self-consistent with spin–orbit coupling, with no atom moved.", "The crystal has an inversion, which with time reversal keeps every level twofold, so no band's spins are split.", "The remaining notes are on the crystal's structure and ground state.", "Nearly all the compounds of Fr from which the hull is built are copies of like elements' compounds, so a missing competing phase is likelier than usual.", "The gap in r²SCAN is typically 20 to 30% too narrow, by our tests."], "values": {"r²SCAN_gap_without_the_coupling_eV": 4.63, "r²SCAN_gap_with_the_coupling_eV": 4.59, "valence_top_at": "X", "conduction_bottom_at": "Γ", "valence_spin_splitting_meV": 0, "valence_spin_splitting_coefficient_α_eV_Å": 0, "conduction_spin_splitting_meV": 0, "conduction_spin_splitting_coefficient_α_eV_Å": 0}, "structure": {"cell": {"a": 10.409}, "sites": [["Fr", "8c", 0.25, 0.25, 0.25], ["Mg", "4a", 0, 0, 0], ["Fe", "4b", 0.5, 0.5, 0.5], ["C", "24e", 0.3193, 0, 0], ["N", "24e", 0.2071, 0, 0]], "relaxed_in": "r²SCAN", "starting_structure": "a guess, made by putting other elements into another crystal's structure, with its cell estimated from like compounds, by learned potentials and a fit to DFT's volumes"}, "ground_state": {"method": "r²SCAN", "program": "dft", "energy_above_hull_meV_per_atom": 0, "magnetic_order": "none"}, "notes_on_the_results": {"notes": ["Without the coupling, the conduction edge at Γ is a threefold level. With it, the second pair of levels there lies under 1 meV higher than the first, and the third 43 meV higher. The closest fit to one threefold level has a split-off energy of 43 meV, with the reverse of the coupling's sign in p orbitals. That doesn't count as a value, since without the coupling another level lies only 14 meV beyond it, and may be among those pairs.", "Without the coupling, the valence edge isn't a threefold level that lies clear of the other bands, so it gets no split-off energy."]}, "run_times": {"this_property": ["r²SCAN+SOC single point with band energies (16 atoms, 3×3×3 k-mesh, with a search for the band edges over many further k-points): 34 s on 16 vCPUs (AMD EPYC)."]}}